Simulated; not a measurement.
{"material": "amorphous Si₆₇Zr₁₇Al₉Mg₇ oxynitride with 28% N", "nominal_atomic_percent": {"Al": 3.39, "Mg": 2.64, "N": 17.45, "O": 44.87, "Si": 25.25, "Zr": 6.41}, "how_its_cells_were_made": "The learned potential PET-MAD-S 1.6 cooled 6 melts of about 100 atoms (starting temperature 3700 to 4500 K) at 81 to 99 K/ps, with its pressure corrected to DFT's, to 45% of their starting temperature, and then to 300 K in a few ps. VASP, in r²SCAN+rVV10 without spin, then relaxed each glass's atoms and volume at 0 K. Springs kept the hot anions from pairing. So fast a quench leaves more disorder than a real glass has, and the composition may really crystallise or unmix.", "cell": "Number 6 of 6. One cell's values scatter about the glass's.", "atoms_in_the_cell": {"Al": 3, "Mg": 3, "N": 17, "O": 44, "Si": 25, "Zr": 6}, "structure": {"method": "A learned potential's quench, last relaxed in r²SCAN+rVV10 by our DFT code.", "cubic_cell_side_angstrom": 10.57, "positions_angstrom": {"Al": [[9.8, 6.93, 8.89], [2.56, 3.29, 8.4], [1.38, 8.15, 6.39]], "Mg": [[4.5, 7.81, 6.4], [9.86, 7.36, 4.01], [6.12, 2.32, 3.55]], "N": [[8.5, 9.88, 1.62], [3.25, 1.5, 9.06], [10.04, 1.65, 0.71], [5.81, 0.11, 1.2], [3.21, 6.62, 8.81], [7.63, 2.07, 1.88], [9.34, 3.38, 8.95], [1.67, 0.69, 4.48], [7.84, 0.94, 9.81], [0.01, 0.88, 8.91], [4.53, 8.27, 0.13], [9.94, 0.73, 6.1], [2.49, 6.64, 6.22], [9.78, 0.89, 3.38], [9.61, 7.19, 1.92], [6.09, 9.03, 5.84], [1.28, 4.61, 8.01]], "O": [[6.58, 4.27, 2.98], [3.81, 3.95, 9.7], [1.4, 10.57, 1.77], [8.64, 9.22, 4.66], [6.4, 8.93, 3.24], [4.13, 2.35, 3.4], [7.1, 8.05, 0.94], [0.65, 7.23, 7.84], [5.71, 3.38, 5.26], [8.73, 5.87, 8.08], [4.45, 6.21, 4.37], [2.0, 1.86, 6.75], [1.07, 9.69, 7.35], [0.29, 3.12, 5.25], [2.0, 6.38, 3.58], [5.55, 6.08, 6.71], [2.75, 4.22, 4.8], [2.3, 9.33, 9.95], [8.54, 4.03, 6.24], [7.48, 6.91, 4.56], [0.63, 4.98, 1.87], [1.27, 3.11, 9.97], [6.71, 0.55, 7.51], [0.81, 8.62, 4.75], [8.96, 3.7, 3.67], [10.17, 5.73, 4.95], [3.14, 4.5, 2.01], [2.94, 9.23, 5.86], [3.86, 3.81, 7.26], [7.27, 0.82, 4.92], [6.18, 6.44, 9.6], [4.61, 0.8, 6.13], [9.34, 8.17, 10.0], [5.7, 2.48, 10.49], [8.65, 4.66, 1.22], [10.41, 5.64, 10.13], [2.24, 7.02, 1.18], [3.1, 9.2, 3.29], [4.1, 9.04, 8.08], [8.85, 9.66, 7.87], [6.68, 9.04, 9.17], [3.29, 2.05, 0.97], [6.77, 4.02, 8.2], [1.48, 2.49, 2.62]], "Si": [[9.68, 4.24, 5.05], [6.08, 7.91, 10.18], [6.8, 9.54, 1.82], [8.88, 8.33, 0.96], [8.31, 4.32, 7.87], [2.89, 5.82, 4.8], [9.34, 1.8, 9.7], [7.52, 10.29, 8.63], [10.22, 10.5, 7.6], [9.91, 5.69, 1.22], [1.98, 6.12, 7.77], [0.9, 1.02, 3.0], [0.77, 1.66, 5.66], [9.01, 0.95, 1.84], [2.04, 5.71, 2.11], [8.91, 0.29, 4.78], [2.14, 9.6, 4.49], [0.25, 4.19, 9.27], [6.13, 0.1, 6.07], [7.1, 8.49, 4.64], [4.13, 2.45, 10.19], [3.04, 2.92, 2.36], [6.69, 1.35, 0.52], [3.46, 8.18, 9.35], [7.99, 3.76, 2.38]], "Zr": [[3.06, 0.09, 7.57], [2.97, 8.84, 1.36], [3.86, 2.77, 5.56], [6.16, 5.36, 4.9], [5.15, 5.15, 8.46], [1.37, 1.08, 10.5]]}}, "density": {"method": "The volume that VASP's r²SCAN+rVV10 gave after the learned potential's quench.", "known_error": "It was 4% from the measured density (root mean square) in 45 oxide glasses and dense films.", "g_per_cm3": 3.3}, "thermal_conductivity": {"method": "Calculated by the harmonic theory of Allen and Feldman, in r²SCAN+rVV10 without spin, by our plane-wave PAW DFT code. That relaxed the cell's atoms again at its volume, to 0.003 eV/Å, and found its force constants by perturbation theory, at 500 eV and Γ. They were interpolated to 4×4×4 wavevectors, with the long-ranged forces of the Born charges. A mode's diffusivity sums its couplings to the others by the heat flux, and we gave that sum's delta function a Gaussian's standard deviation of 1.5 meV, which is four spacings of the lower half of the modes. The modes have Bose–Einstein statistics, and the structure is frozen at every temperature. Anharmonicity, the long free paths of sound waves, any electrons' heat and a film's interfaces are left out.", "known_error": "It usually reads low, and it failed its check on films. For about 55 bulk oxide glasses at room temperature, it gave a median 0.8 of the measured value, and 0.65 to 1.1 for eight in ten. About a quarter of those were measured as diffusivities, which we multiplied by our own heat capacities. For 19 oxide and nitride films the median was 0.8 too, but that range was 0.5 to 1.6, and it predicted the changes between one laboratory's films no better than assuming none. In–Zn and In–Ga–Zn oxides read 0.45 to 0.75, and no oxide of Hf or Zr could be checked. Other temperatures are nearly unchecked, and the cold values can be much lower still, as Si₃N₄'s was at 100 K.", "at_300_k_w_per_m_k": 0.917, "along_x_y_and_z_at_300_k_w_per_m_k": [0.869, 0.884, 0.998], "by_temperature_w_per_m_k": {"100 K": 0.394, "150 K": 0.588, "200 K": 0.732, "250 K": 0.838, "300 K": 0.917, "400 K": 1.02, "500 K": 1.09, "600 K": 1.13}}, "dielectric_response": {"method": "Perturbation theory in r²SCAN+rVV10 by our DFT code, on a shifted 2×2×2 mesh, with the ions' part from the harmonic modes at Γ. One soft mode can dominate that part in a cell.", "known_error": "These weren't themselves checked against measurements. In 356 oxide cells both constants were a median 2% above those of a method in VASP, whose static constant erred by about 25% against measured oxides. That one was 1.6 to 1.8 times too high for five of nine films with much La or Zr, and only 0.4 to 0.6 of the four highest measured constants, those of Nb₂O₅, SrTa₂O₆, LaLuO₃ and a bismuth borate.", "electronic_dielectric_constant": 3.28, "static_dielectric_constant": 9.49, "mean_born_charges_e": {"Al": 2.84, "Mg": 2.2, "N": -2.29, "O": -1.98, "Si": 3.31, "Zr": 4.71}}, "run_times": ["r²SCAN+rVV10 relaxation, perturbation theory with a field and Allen–Feldman sums in our DFT code (98 atoms): 341 s on 16 vCPUs (AMD EPYC)."]}